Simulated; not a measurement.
{"formula": "BaAgTeF", "space_group": "P4/nmm", "property": "point defect", "of": {"defect": "Ag vacancy"}, "method": {"name": "r²SCAN+rVV10 supercell at one k-point, searched from several starting structures in PBEsol, corrected for its size, and set against HSE06's band edges", "program": "VASP 6.6.1, with our DFT code for the band edges and the permittivity, and pydefect 0.10.1 for the correction"}, "notes": ["Charges from +1 to −1 were calculated, in a supercell of 48 atoms whose images lie 10.1 Å apart. There, at one mean-value k-point, away from Γ, VASP relaxed seven defect structures with PBEsol, and then, with r²SCAN+rVV10, the best at each charge that the defect held. A relaxation stops, often at its first step in the second functional, once it is predicted to gain under 4 meV more in the first or 8 meV in the second, and that gain is counted. One that runs out of steps may have up to 50 meV left. The size correction (after Kumagai and Oba) uses a static permittivity of 12.3 to 13.2 by axis.", "The remaining notes are on the crystal's structure and ground state.", "r²SCAN+rVV10 puts Cu's and Ag's filled d levels too high, so such a compound's gap is typically 0.6 to 1.1 eV too narrow, and can close.", "With spin–orbit coupling a gap in r²SCAN+rVV10 is usually too narrow, so it needn't be nearer the real one than the gap without."], "caution": "Some of these results are doubtful; see the notes after them.", "values": {"host_band_gap_eV": 2.52, "stable_charges": [0, -1], "transition_levels": [{"charges": "0/-1", "above_valence_band_eV": 0.07, "below_conduction_band_eV": 2.45, "kind": "shallow acceptor"}], "formation_energy_with_fermi_level_at_valence_band_top_eV": {"0": 0.69, "-1": 0.77}, "formation_energy_with_fermi_level_in_mid_gap_eV": -0.49, "growth_for_these_energies": {"favours_the_defect": "most", "chemical_potentials_from_elements_at_0_K_eV": {"Ag": -0.35}, "in_equilibrium_with": ["solid BaF₂ from the Materials Project", "solid BaTe₃ from the Materials Project", "solid Ba₂TeF₂ from Alexandria"]}, "opposite_growth": {"chemical_potentials_from_elements_at_0_K_eV": {"Ag": 0.0}, "in_equilibrium_with": ["elemental Ag"], "adds_to_formation_energy_eV": 0.35}}, "structure": {"origin_choice": 2, "cell": {"a": 4.529, "c": 9.544}, "sites": [["Ag", "2a", 0.75, 0.25, 0], ["Ba", "2c", 0.25, 0.25, 0.3538], ["Te", "2c", 0.25, 0.25, 0.8129], ["F", "2b", 0.75, 0.25, 0.5]], "relaxed_in": "r²SCAN+rVV10", "starting_structure": "a calculated one from the Materials Project"}, "ground_state": {"method": "r²SCAN+rVV10", "program": "our DFT code", "energy_above_hull_meV_per_atom": 0, "magnetic_order": "none"}, "notes_on_the_results": {"notes": ["Aligned by the mean electrostatic potential, HSE06's valence-band top lies 0.31 eV below r²SCAN+rVV10's, and its conduction-band bottom 0.16 eV above r²SCAN+rVV10's, whose gap is 2.05 eV with the supercell's settings. These values leave out spin–orbit coupling, which narrows the ground state's gap by 0.20 eV. Unless it is said below, a deep level stays put while those edges move, so its depth changes by that edge's shift.", "The level (0/−1) is shallow: no deeper state of its hole was found by a search that began in PBEsol, and a hydrogen-like model with a calculated band mass of 0.82 free-electron masses binds it by roughly 0.071 eV.", "At a charge of −1, its 4 nearest Te (at first 2.88 Å away) move about 0.05 Å inwards, and its 4 nearest Ag (at first 3.20 Å away) move by under 0.05 Å on average.", "F₂ is taken as no richer than at 1000 K and 1 bar, and all else is at 0 K. With the Fermi level less than 1.75 eV below the conduction-band bottom its energy is below zero, so it would form until it had pushed the Fermi level back.", "HSE06 often makes so wide a gap too narrow, by a few tenths of an eV or, in the widest, by over 2 eV, so levels may lie further from one edge or both than is given, and one just inside the true gap may be missed. The edges' error also passes into the formation energies of charged states, and of those with a shallow or localised carrier."], "on_the_method": {"known_error": "This sort of defect wasn't checked systematically, but donors' levels deeper than 0.1 eV were 0.4 eV from measured ones on average, and anion vacancies' 0.6 eV; formation energies were 0.5 eV off for Schottky and Frenkel pairs, nearly all in halides, and a like calculation of neutral oxygen vacancies was 0.8 eV off."}}, "run_times": {"this_property": ["Our DFT code, r²SCAN single point, 2 runs (8 atoms): 11 s (75 k-points) and 11 s (192 k-points) on 4 vCPUs (AMD EPYC).", "Our DFT code, r²SCAN single point with band energies, 2 runs (8 atoms, 75 k-points): 9 s (bands at 3 k-points) and 17 s (bands at 58 k-points) on 4 vCPUs (AMD EPYC).", "Our DFT code, HSE06 single point with band energies (8 atoms, 75 k-points, bands at 2 k-points): 44 s on 16 vCPUs (AMD EPYC).", "Our DFT code, r²SCAN single point with band energies (8 atoms, 147 k-points, bands at 4 k-points): 9 s on 4 vCPUs (AMD EPYC).", "Our DFT code, r²SCAN DFPT Γ-point phonons, permittivity and Born charges with their ground state (8 atoms, 72 k-points, further k-points of its own for the field's response): 36 s on 16 vCPUs (AMD EPYC).", "pydefect, finite-size charge corrections, 7 runs: 2 to 3 s each on 4 vCPUs, summing to 17 s.", "Its runs, timed or not, include those on the perfect crystal, and any on an element, but not those behind its hull of competing phases."]}}